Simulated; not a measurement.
{"formula": "Sr2NbN3", "space_group": "Cmc2_1", "property": "relaxed structure and formation energy", "method": {"name": "r²SCAN", "program": "dft", "known_error": "On compounds other than oxides and halides in our tests, it missed measured formation enthalpies by 0.06 eV per atom and volumes by 1.6% on average. Its competing phases and elements may have used any of our builds. Put on one zero, their energies agreed within 0.13 meV per atom in nine of ten, but about one magnetic run in fifty ended in another state."}, "notes": ["The hull is built from a list of measured and predicted phases of these elements, in the same method. Most of those were relaxed by a learned potential and then loosely by DFT, which in a few left the potential's cell as it was.", "In our tests the cohesive energies of 22 transition metals missed by 0.4 eV per atom on average, and a compound carries its elements' errors in proportion.", "A label such as N1 counts that element's sites, in the structure's order.", "The formation energy is relative to fcc Sr (ferromagnetic in r²SCAN, unlike the real metal; the moments lower that metal by about 8 meV per Sr atom), bcc Nb and N₂ molecules.", "The gap in r²SCAN is typically 20 to 30% too narrow, by our tests."], "caution": "Some of these results are doubtful; see the notes after them.", "structure": {"cell": {"a": 11.788, "b": 6.886, "c": 5.557}, "sites": [["Sr", "8b", 0.1611, 0.1704, 0], ["Nb", "4a", 0, 0.3446, 0.5278], ["N", "4a", 0, 0.3911, 0.8766], ["N", "8b", 0.1365, 0.1977, 0.4704]], "relaxed_in": "r²SCAN", "before_relaxation": {"source": "a guess, made by putting other elements into a known structure and scaling its cell", "space_group": "Cmc2_1", "cell": {"a": 11.467, "b": 6.719, "c": 5.962}, "sites": [["Sr", "8b", 0.1696, 0.1629, 0], ["Nb", "4a", 0, 0.3314, 0.4987], ["N", "4a", 0, 0.35, 0.8749], ["N", "8b", 0.1559, 0.175, 0.3984]]}}, "values": {"formation_energy_eV_per_atom": -1.289, "energy_above_hull_meV_per_atom": 0, "cohesive_energy_eV_per_atom": 5.35, "band_gap_eV": 2.78, "gap_is_direct": false, "least_direct_gap_eV": 2.87, "density_g_per_cm3": 4.57, "volume_Å3_per_atom": 18.8, "magnetic_order": "none", "dimensions_of_bonding": 3, "is_polar": true, "nearest_neighbours_Å": {"Nb–N": 1.93, "Sr–N": 2.53}, "neighbours": {"Sr": "5 N (4 at 2.53 to 2.64 and 1 at 2.96 Å) [distorted SrN₅ trigonal bipyramid]", "Nb": "4 N (2 at 1.93, 1 at 1.96 and 1 at 2.00 Å), 2 Sr at 3.45 Å and 2 Nb at 3.51 Å [NbN₄ tetrahedron, angles 104 to 114°]", "N1": "2 Nb at 1.96 and 2.00 Å (124° apart) and 2 Sr at 2.53 Å", "N2": "1 Nb at 1.93 Å and 4 Sr (2 at 2.56, 1 at 2.64 and 1 at 2.96 Å)"}, "shortest_distances_of_other_pairs_Å": {"Sr–Sr": 3.64}, "lowest_mixture_of_other_formulas": [{"formula": "Sr5NbN5", "space_group": "Pbcm", "share_of_atoms": 0.65, "formation_energy_eV_per_atom": -1.095, "structure_is_from": "the Materials Project"}, {"formula": "Nb5N6", "space_group": "P6_3/mcm", "share_of_atoms": 0.237, "formation_energy_eV_per_atom": -1.285, "structure_is_from": "the Materials Project"}, {"formula": "SrN2", "space_group": "I4/mmm", "share_of_atoms": 0.113, "formation_energy_eV_per_atom": -0.654, "structure_is_from": "the Materials Project"}], "energy_above_that_mixture_meV_per_atom": -199}, "notes_on_the_results": {"notes": ["DFT reaches this structure both by itself and after a learned potential has taken the relaxation's first steps. No distortion of lower symmetry was looked for, except any that an order of spins or orbitals brings, so the crystal may be unstable against one.", "The crystal's relaxation moved far from the starting structure.", "Through its 5 N, Sr shares edges with 4 Sr and 1 Nb, and corners with 5 Sr (Sr–N–Sr 97 to 166°) and 4 Nb. Through its 4 N, Nb shares edges with 2 Sr, and corners with 8 Sr and 2 Nb (Nb–N–Nb 124°).", "Another structure of this formula, one from the Materials Project in space group C2/c, lies 3 meV per atom below the crystal, which counts as a tie, and its volume is about 6% smaller.", "No moments survive from a start with parallel spins.", "The band gap is indirect, from the zone-boundary point k = (1, 0, 0) to Γ. The least direct gap lies at a point near k = (1, 0.09, 0). Here k is in the reciprocal axes of the conventional cell."]}, "run_times": {"relaxation_and_ground_state": ["The learned potential PET-MAD, first guess at the structure, which DFT may not use (12 atoms): 18 s on 4 vCPUs (AMD EPYC).", "r²SCAN single point, 3 runs (12 atoms): from 19 s (48 k-points, spin-polarised) to 20 s (160 k-points) on 4 vCPUs (AMD EPYC), summing to 59 s.", "r²SCAN relaxation, 3 runs (12 atoms): from 11 s (36 k-points, 2 steps) to 25 s (48 k-points, 6 steps) on 4 vCPUs (AMD EPYC), summing to 56 s.", "r²SCAN single point with band energies, 3 runs (12 atoms, 48 k-points): from 11 s (bands at 6 k-points) to 23 s (bands at 68 k-points) on 4 vCPUs (AMD EPYC), summing to 51 s.", "Together these used 12 vCPU-minutes."]}}